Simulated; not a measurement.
{"formula": "Sr6Au3N", "space_group": "P2_1/c", "property": "Mössbauer parameters", "of": {"nucleus": "197Au"}, "method": {"name": "r²SCAN", "program": "dft", "known_error": "Those of linear gold(I) were 11 to 38% too small, and those of square-planar gold(III) up to 1.9 mm/s off, most of all where the measured one is near zero."}, "notes": ["Spin–orbit coupling is left out, which can move the gradients at and beside Au. In our tests it moved some heavy elements' by next to nothing, and Bi's in Bi₂Se₃ by over half.", "Where the asymmetry is near 1, the signs and Vzz's axis say little.", "The line was fitted to shifts from −1.47 to +2.45 mm/s, so one outside that range may be further off."], "caution": "Some of these results are doubtful; see the notes after them.", "structure": {"cell": {"a": 7.327, "b": 8.023, "c": 12.793, "beta": 123.48}, "sites": [["Sr", "4e", 0.1477, 0.1667, 0.4424], ["Sr", "4e", 0.2806, 0.7104, 0.4375], ["Sr", "4e", 0.3998, 0.0369, 0.2721], ["Au", "2a", 0, 0, 0], ["Au", "4e", 0.2016, 0.0993, 0.7442], ["N", "2d", 0.5, 0, 0.5]], "relaxed_in": "r²SCAN", "starting_structure": "a calculated one from the Alexandria database"}, "values": {"sites": {"Au1": {"isomer_shift_mm_per_s": null, "quadrupole_splitting_mm_per_s": -0.39, "Vzz_1e21_V_per_m2": -3.21, "asymmetry": 0.95, "Vzz_axis": "at 72° to its shortest bond (to Sr)"}, "Au2": {"isomer_shift_mm_per_s": null, "quadrupole_splitting_mm_per_s": 1.25, "Vzz_1e21_V_per_m2": 10.5, "asymmetry": 0.86, "Vzz_axis": "at 12° to its shortest bond (to Sr)"}}}, "ground_state": {"method": "r²SCAN", "program": "dft", "energy_above_hull_meV_per_atom": 47, "magnetic_order": "none"}, "notes_on_the_results": {"notes": ["The parameters are for atoms at rest. Velocities are for the γ ray of 77.3 keV. The splitting has the sign of eQVzz, for the ground level's tabulated quadrupole moment Q of +547 mb (Stone, IAEA, INDC(NDS)-0833, 2021). A site's number counts its element's sites in the structure's order.", "At Au1 the isomer shift comes out as +9.13 mm/s.", "At Au1, a coarser mesh of k-points changes the quadrupole splitting by 0.03 mm/s.", "At Au2 the isomer shift comes out as +6.94 mm/s.", "By Löwdin's projections in the DFT code, Au1's d orbitals hold 9.69 electrons, and dxy + dx²−y² − (dxz + dyz)/2 − dz² is 0.00, with z along the axis of Vzz; Au2's d orbitals hold 9.71 electrons, and dxy + dx²−y² − (dxz + dyz)/2 − dz² is +0.01, with z along the axis of Vzz. These counts move charge from anions to cations, so they compare only between sites with like neighbours, and to about 0.03 electron. A positive imbalance makes Vzz more positive, but uneven p orbitals, which aren't counted, often outweigh it.", "The isomer shift is against a source in Pt, from the density at the nucleus by a straight line that is fitted to the measured shifts of 12 sites. It misses those by nearly a fifth of their range, so the shift isn't given as a value."]}, "run_times": {"this_property": ["r²SCAN single point with electric field gradients (20 atoms, 288 k-points): 2.3 min on 16 vCPUs (Intel Xeon).", "r²SCAN single point with electric field gradients on a coarser k-mesh as a check (20 atoms, 150 k-points): 1.9 min on 4 vCPUs (Intel Xeon).", "r²SCAN single point (20 atoms, 150 k-points): 68 s on 16 vCPUs (Intel Xeon).", "Together these used 63 vCPU-minutes."]}}